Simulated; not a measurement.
{"formula": "Ti2Ni2Sn", "space_group": "P4/mbm", "property": "orbital make-up of the electronic states", "method": {"name": "r²SCAN, with Löwdin's projections of the states", "program": "our DFT code", "known_error": "In our tests on 61 crystals, our DFT code and VASP agreed within 0.05 eV on a centre and 1 point on a share nine times in ten, but another choice of orbitals often changes a share by 10 to 60% of itself, and typically moves a centre by 0.1 eV, or by 0.3 for an early metal's d and 0.7 for a metal's p."}, "notes": ["Our DFT code projects the states on free atoms' orbitals, made orthogonal by Löwdin's method, and our own script averages over energy, so counts and shares are approximate.", "A shell's centre is the mean energy of the middle 80% of its filled states, over all its element's atoms, and its marks are the means around their 10% and 90% points. Its count includes its share of the bonds, so a formally empty shell has one too.", "Energies are from the Fermi level, and states are counted down to −12 eV, or −17 for Ti 3d, Sn 5s and Sn 5p. A shell may have gaps between its marks, so its centre is a mean and needn't be a level. Weight in a distant band can pull a mark far out, and the centre too.", "Densities of states are of both spins, and are converged to about 5%, except beside narrow peaks and in dips. Those at the Fermi level are averaged over about 0.1 eV, so beside a steep edge they take in its tail.", "The rest of the states lies in shells that aren't named, such as most elements' outer s, or in no orbital, as between the atoms. Most metals' empty p shells aren't projected on, so their neighbours' counts and shares take in part of that weight.", "These states are calculated without spin–orbit coupling, which would split Sn 5p."], "structure": {"cell": {"a": 6.84, "c": 3.149}, "sites": [["Ti", "4g", 0.1654, 0.6654, 0], ["Ni", "4h", 0.374, 0.874, 0.5], ["Sn", "2b", 0, 0, 0.5]], "relaxed_in": "r²SCAN", "starting_structure": "a calculated one from the Alexandria database"}, "values": {"filled_shells": {"Ti 3d": {"electrons_per_atom": 3.0, "centre_eV": -2.27, "lower_mark_eV": -4.5, "upper_mark_eV": -0.4}, "Ni 3d": {"electrons_per_atom": 8.8, "centre_eV": -2.49, "lower_mark_eV": -3.7, "upper_mark_eV": -1.3}, "Sn 5s": {"electrons_per_atom": 1.4, "centre_eV": -8.58, "lower_mark_eV": -10.3, "upper_mark_eV": -4.0}, "Sn 5p": {"electrons_per_atom": 3.1, "centre_eV": -3.88, "lower_mark_eV": -6.6, "upper_mark_eV": -1.1}}, "states_at_the_fermi_level_per_eV_per_atom": 0.55, "mean_states_per_eV_per_atom_in_ranges_from_the_fermi_level": {"−1.5 to 0 eV": 0.76, "−0.3 to 0 eV": 0.5, "0 to 0.3 eV": 0.53, "0 to 1.5 eV": 1.16}, "shares_at_the_fermi_level_percent": {"Ti 3d": 59, "Ni 3d": 25, "Sn 5p": 6, "Sn 5s": 1, "the rest": 10}, "states_at_the_fermi_level_per_eV_per_atom_of_its_element": {"Ti 3d": 0.8, "Ni 3d": 0.34, "Sn 5s": 0.016, "Sn 5p": 0.15}}, "ground_state": {"method": "r²SCAN", "program": "our DFT code", "energy_above_hull_meV_per_atom": 43, "magnetic_order": "none"}, "notes_on_the_results": {"notes": ["Within 1.5 eV of the Fermi level the density of states, per eV and atom and averaged over about 0.1 eV, is highest (1.76) at +1.45 eV. Within 1.5 eV of the Fermi level it is lowest (0.48) at −1.00 eV.", "The remaining notes are on the crystal's structure and ground state.", "Another structure of this formula, one built by analogy in space group P4_2/mnm, lies 30 meV per atom below the crystal."]}, "run_times": {"this_property": ["Our DFT code, r²SCAN single point with density of states (10 atoms, 275 k-points, 2,100-point k-mesh for the density of states): 13 s on 16 vCPUs (AMD EPYC)."]}}